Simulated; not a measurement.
{"formula": "Mg7Al22O40", "space_group": "Cm", "property": "effective masses", "method": {"name": "r²SCAN without spin–orbit coupling or phonons, as the bare bands' conductivity masses, averaged over each edge's carriers at 300 K", "program": "The DFT code and BoltzTraP2 26.3.1", "known_error": "We have no test on bands as narrow as its holes', whose masses depend strongly on the functional, and whose real carriers often hop as small polarons, while in our tests the electrons' masses of 12 semiconductors were 8% off HSE06's."}, "notes": ["A carrier's mass is the harmonic mean over directions.", "The distance to the next band is the least at one k-point, among the states within 0.1 eV of the edge.", "Values are capped at 50 mₑ. A heavier mass is only rough, and the interpolation's noise can make it far too light.", "Coordinates of k are in the reciprocal axes of the conventional cell.", "The remaining notes are on the crystal's structure and ground state.", "The gap in r²SCAN is typically 20 to 30% too narrow, by our tests."], "values": {"electron_mass_mₑ": 0.6, "electron_masses_by_direction_mₑ": {"along a": 0.41, "along b": 0.42, "normal to the ab plane": 8.2}, "electron_density_of_states_mass_mₑ": 0.66, "effective_density_of_conduction_states_at_300_K_per_cm3": 1.4e+19, "conduction_bottom_at": "Γ", "distance_to_the_next_conduction_band_eV": 0.71, "hole_mass_mₑ": 4.8, "hole_masses_by_direction_mₑ": {"along a": 2.1, "along b": 6.2, "normal to the ab plane": "over 50"}, "hole_density_of_states_mass_mₑ": 5.7, "effective_density_of_valence_states_at_300_K_per_cm3": 3.4e+20, "valence_top_at": "near k = (0, 0.15, 0.23)", "distance_to_the_next_valence_band_eV": 0.21}, "structure": {"cell": {"a": 9.82, "b": 5.678, "c": 23.395, "beta": 98.23}, "sites": [["Mg", "2a", 0, 0, 0], ["Mg", "2a", 0.0557, 0, 0.1555], ["Mg", "2a", 0.1253, 0, 0.8774], ["Mg", "2a", 0.2491, 0, 0.7523], ["Mg", "2a", 0.4055, 0, 0.2057], ["Mg", "2a", 0.6557, 0, 0.9549], ["Mg", "2a", 0.7177, 0, 0.6749], ["Al", "2a", 0.1438, 0, 0.3868], ["Al", "2a", 0.1829, 0, 0.5999], ["Al", "2a", 0.3281, 0, 0.9783], ["Al", "2a", 0.4617, 0, 0.3589], ["Al", "2a", 0.5039, 0, 0.5732], ["Al", "2a", 0.5293, 0, 0.08], ["Al", "2a", 0.5886, 0, 0.7994], ["Al", "2a", 0.7308, 0, 0.1802], ["Al", "2a", 0.8008, 0, 0.4087], ["Al", "2a", 0.853, 0, 0.5509], ["Al", "2a", 0.918, 0, 0.774], ["Al", "2a", 0.9313, 0, 0.2822], ["Al", "4b", 0.0751, 0.2511, 0.4801], ["Al", "4b", 0.1819, 0.2521, 0.2818], ["Al", "4b", 0.2797, 0.249, 0.0797], ["Al", "4b", 0.3724, 0.2452, 0.8781], ["Al", "4b", 0.4668, 0.2542, 0.6763], ["O", "2a", 0.0531, 0, 0.7219], ["O", "2a", 0.0862, 0, 0.242], ["O", "2a", 0.1587, 0, 0.5241], ["O", "2a", 0.196, 0, 0.0334], ["O", "2a", 0.2739, 0, 0.3307], ["O", "2a", 0.2851, 0, 0.835], ["O", "2a", 0.3772, 0, 0.1233], ["O", "2a", 0.3719, 0, 0.6268], ["O", "2a", 0.4621, 0, 0.9262], ["O", "2a", 0.4906, 0, 0.4329], ["O", "2a", 0.5584, 0, 0.7213], ["O", "2a", 0.6011, 0, 0.2359], ["O", "2a", 0.6645, 0, 0.5272], ["O", "2a", 0.6827, 0, 0.0396], ["O", "2a", 0.7746, 0, 0.8254], ["O", "2a", 0.7809, 0, 0.3285], ["O", "2a", 0.862, 0, 0.1298], ["O", "2a", 0.8755, 0, 0.6279], ["O", "2a", 0.9608, 0, 0.9163], ["O", "2a", 0.9872, 0, 0.4287], ["O", "4b", 0.0106, 0.2405, 0.8244], ["O", "4b", 0.0349, 0.2359, 0.3286], ["O", "4b", 0.1037, 0.2604, 0.626], ["O", "4b", 0.1392, 0.2774, 0.1298], ["O", "4b", 0.2119, 0.2508, 0.4273], ["O", "4b", 0.2424, 0.2292, 0.9293], ["O", "4b", 0.3236, 0.2777, 0.2362], ["O", "4b", 0.3335, 0.2712, 0.7236], ["O", "4b", 0.4231, 0.2243, 0.034], ["O", "4b", 0.4352, 0.248, 0.5275]], "relaxed_in": "r²SCAN", "starting_structure": "a calculated one from the Materials Project"}, "ground_state": {"method": "r²SCAN", "program": "dft", "energy_above_hull_meV_per_atom": 41, "magnetic_order": "none"}, "notes_on_the_results": {"notes": ["The valence band comes within 0.02 eV of its top at Γ too.", "Holes, whose edge lies at a point near k = (0, 0.15, 0.23): 2.14 mₑ along a, 6.23 along b and over 100000 normal to the ab plane, with a harmonic mean of 4.78. Their band comes within 0.02 eV of that edge at Γ, where the gap counts as direct. Their density-of-states mass, with all bands and valleys, is 5.72 mₑ. At the edge's own wavevector, the next band lies 0.29 eV lower. Among the states within 0.1 eV of the edge, that vertical distance falls to about 0.21 eV."]}, "run_times": {"this_property": ["r²SCAN single point with band energies, 6 runs (69 atoms, 16 k-points): from 14 s (bands at 1 k-point) to 5.4 min (bands at 320 k-points) on 16 vCPUs (AMD EPYC), summing to 13 min.", "BoltzTraP2, band interpolation and Boltzmann transport (69 atoms, 6 bands, 281 irreducible k-points): 6 s on 4 vCPUs (AMD EPYC).", "Together these used 3.6 vCPU-hours."]}}